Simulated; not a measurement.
{"formula": "BaNiO2", "space_group": "Cmcm", "property": "point defect", "of": {"defect": "Ni vacancy"}, "method": {"name": "HSE06 supercell at one k-point, with the atoms held where r²SCAN left them after a search in PBEsol, and corrected for its size", "program": "VASP 6.6.1, with our DFT code for the band gap and the permittivities, and pydefect 0.10.1 for the correction", "known_error": "This sort of defect wasn't checked systematically, but donors' levels deeper than 0.1 eV were 0.3 eV from measured ones on average, and anion vacancies' 0.5 eV; it binds localised holes less deeply than our study in r²SCAN, by up to 2 eV in the widest gaps."}, "notes": ["Charges from +2 to −2 were calculated, in a supercell of 48 atoms whose images lie 9.5 Å apart. There, at one mean-value k-point, away from Γ, VASP relaxed 20 defect structures with PBEsol, and then, with r²SCAN, the best at each charge that the defect held. A relaxation stops, often at its first step in the second functional, once it is predicted to gain under 4 meV more in the first or 8 meV in the second, and that gain is counted. One that runs out of steps may have up to 50 meV left. The size correction (after Kumagai and Oba) uses a static permittivity of 11 to 74 by axis.", "At a charge of 0 or above, the vacancy's holes can bond the anions around it in many ways. So further starting structures brought those anions together, or moved one towards the empty site. The most promising new structures, if any, were also relaxed in r²SCAN, and count where it finds them clearly lower. A still lower one isn't ruled out.", "The host's Ni may turn high-spin beside a defect, which wasn't sought, so lower states may have been missed.", "In such a compound of Ni, HSE06's gap may be too wide as well as too narrow, and the levels' depths err with it."], "values": {"host_band_gap_eV": 2.68, "stable_charges": [0, -1, -2], "further_charges_may_be_stable": true, "transition_levels": [{"charges": "0/-1", "above_valence_band_eV": null, "below_conduction_band_eV": null}, {"charges": "-1/-2", "above_valence_band_eV": 0.52, "below_conduction_band_eV": 2.17}]}, "structure": {"cell": {"a": 5.707, "b": 9.254, "c": 4.75}, "sites": [["Ba", "4c", 0, 0.3449, 0.25], ["Ni", "4a", 0, 0, 0], ["O", "8g", 0.2192, 0.0795, 0.25]], "relaxed_in": "r²SCAN", "starting_structure": "a calculated one from the Materials Project"}, "ground_state": {"method": "r²SCAN", "program": "our DFT code", "energy_above_hull_meV_per_atom": 0, "magnetic_order": "none"}, "notes_on_the_results": {"notes": ["VASP then ran HSE06 on two of the defect's structures and on the perfect cell, with the atoms held. Those are the states that were stable in r²SCAN or might become so, and the hybrid hasn't tested any other charge. The valence-band top is the perfect cell's highest level, moved by r²SCAN's step from its k-point to the true top, and the gap of 2.7 eV is HSE06's by our DFT code.", "As the Fermi level rises through the gap, the defect's charge goes from 0 to −1, then −2. (0/−1) isn't settled: at a charge of 0, a further hole may well be held like the one before it, but this method can't show by how much. (−1/−2) lies 0.52 eV above the valence-band top and 2.17 eV below the conduction-band bottom. It isn't known whether the defect can turn positive.", "Counting from the valence-band top, the study from r²SCAN's energies, in the same gap, has (0/−1) not settled; (−1/−2) at 0.47 eV. That study's energy at a charge of −1 isn't plain r²SCAN's, whose self-interaction tends to spread a carrier. The trapped hole's energy is taken from its orbital, as calculated in the same structure without that carrier.", "At a charge of −2, its 4 nearest O (at first 1.88 Å away) move about 0.3 Å outwards. At a charge of −1, with one unpaired electron and 96% of the atoms' spin on three Ni, its 4 nearest O (at first 1.88 Å away) move about 0.3 Å outwards.", "With self-interaction taken out, the study in r²SCAN traps a hole 0.47 eV from the valence-band top, at a charge of −1. Methods can differ by half an eV or more on such a carrier, even on one structure.", "The remaining notes are on the crystal's structure and ground state.", "At its size, the gap in r²SCAN is typically 20 to 40% too narrow, by our tests, and can be under half the real one."]}, "run_times": {"this_property": ["Our DFT code, r²SCAN single point (8 atoms, 72 k-points): 6 s on 4 vCPUs (AMD EPYC).", "Our DFT code, HSE06 single point with band energies (8 atoms, 126 k-points, bands at 5 k-points): 72 s on 16 vCPUs (AMD EPYC).", "Our DFT code, r²SCAN single point with band energies (8 atoms, 180 k-points, bands at 4 k-points): 7 s on 4 vCPUs (AMD EPYC).", "Our DFT code, r²SCAN DFPT Γ-point phonons, permittivity and Born charges with their ground state (8 atoms, 216 k-points, further k-points of its own for the field's response): 41 s on 16 vCPUs (AMD EPYC).", "Our DFT code, r²SCAN DFPT Γ-point phonons with their ground state (8 atoms, 756 k-points): 35 s on 16 vCPUs (AMD EPYC).", "pydefect, finite-size charge corrections, 26 runs: 2 to 6 s each on 4 vCPUs, summing to 77 s.", "Its runs, timed or not, include those on the perfect crystal, and the semilocal search for the defect's structures."]}}